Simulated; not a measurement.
{"formula": "Ba6RhPtAu", "space_group": "P-31c", "property": "orbital make-up of the electronic states", "method": {"name": "r²SCAN, with Löwdin's projections of the states", "program": "our DFT code", "known_error": "In our tests on 61 crystals, our DFT code and VASP agreed within 0.05 eV on a centre and 1 point on a share nine times in ten, but another choice of orbitals often changes a share by 10 to 60% of itself, and typically moves a centre by 0.1 eV, or by 0.3 for an early metal's d and 0.7 for a metal's p."}, "notes": ["Our DFT code projects the states on free atoms' orbitals, made orthogonal by Löwdin's method, and our own script averages over energy, so counts and shares are approximate.", "A shell's centre is the mean energy of the middle 80% of its filled states, over all its element's atoms, and its marks are the means around their 10% and 90% points. Its count includes its share of the bonds, so a formally empty shell has one too.", "Energies are from the Fermi level, and states are counted down to −12 eV, or −17 for Ba 5p. A shell may have gaps between its marks, so its centre is a mean and needn't be a level. Weight in a distant band can pull a mark far out, and the centre too.", "Densities of states are of both spins, and are converged to about 5%, except beside narrow peaks and in dips. Those at the Fermi level are averaged over about 0.1 eV, so beside a steep edge they take in its tail.", "The rest of the states lies in shells that aren't named, such as most elements' outer s, or in no orbital, as between the atoms. Most metals' empty p shells aren't projected on, so their neighbours' counts and shares take in part of that weight.", "The empty d shell of Ba is projected on for the shares, and not for the counts.", "The d shell of Ba is wide enough to take in part of the neighbours' states, so its weight at the Fermi level can be too high.", "These states are calculated without spin–orbit coupling, which would split Au 5d, Ba 5p and Pt 5d."], "values": {"filled_shells": {"Ba 5p": {"electrons_per_atom": 6.0, "centre_eV": -14.12, "lower_mark_eV": -14.3, "upper_mark_eV": -14.0}, "Rh 4d": {"electrons_per_atom": 9.1, "centre_eV": -1.7, "lower_mark_eV": -1.8, "upper_mark_eV": -1.5}, "Pt 5d": {"electrons_per_atom": 9.5, "centre_eV": -2.91, "lower_mark_eV": -3.0, "upper_mark_eV": -2.8}, "Au 5d": {"electrons_per_atom": 9.9, "centre_eV": -4.55, "lower_mark_eV": -4.6, "upper_mark_eV": -4.5}}, "states_at_the_fermi_level_per_eV_per_atom": 0.57, "mean_states_per_eV_per_atom_in_ranges_from_the_fermi_level": {"−1.5 to 0 eV": 0.53, "−0.3 to 0 eV": 0.66, "0 to 0.3 eV": 0.57, "0 to 1.5 eV": 1.11}, "shares_at_the_fermi_level_percent": {"Ba 5d": 65, "Rh 4d": 2, "Pt 5d": 1, "the rest": 31}, "states_at_the_fermi_level_per_eV_per_atom_of_its_element": {"Ba 5d": 0.56, "Rh 4d": 0.13, "Pt 5d": 0.047, "Au 5d": 0.014}}, "structure": {"cell": {"a": 7.824, "c": 15.088}, "sites": [["Ba", "12i", 0.007, 0.347, 0.1347], ["Rh", "2c", "1/3", "2/3", 0.25], ["Pt", "2d", "2/3", "1/3", 0.25], ["Au", "2b", 0, 0, 0]], "relaxed_in": "r²SCAN", "starting_structure": "a calculated one from the Alexandria database"}, "ground_state": {"method": "r²SCAN", "program": "our DFT code", "energy_above_hull_meV_per_atom": 10, "magnetic_order": "none"}, "notes_on_the_results": {"notes": ["Within 1.5 eV of the Fermi level the density of states, per eV and atom and averaged over about 0.1 eV, is highest (2.11) at the lower end of that range. Unaveraged, it is under 0.002, as in a gap or a very light band, from about −1.32 to −0.97 eV."]}, "run_times": {"this_property": ["Our DFT code, r²SCAN single point with density of states, 2 runs (18 atoms, 108 k-points, 500-point k-mesh for the density of states): 57 to 66 s each on 16 vCPUs (AMD EPYC).", "Of these, the runs added for the analysis of the shells (methods run: r²SCAN) used 18 vCPU-minutes.", "Of these, the runs added for the analysis of the Fermi level (methods run: r²SCAN) used 15 vCPU-minutes.", "A calculation may also rest on runs that weren't added for it."]}}